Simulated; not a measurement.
{"formula": "YScMn2Si2", "space_group": "P4mm", "property": "relaxed structure and formation energy", "method": {"name": "r²SCAN", "program": "dft", "known_error": "On magnetic metals in our tests, it missed measured formation enthalpies by 0.08 eV per atom and volumes by 2% on average. Its competing phases and elements may have used any of our builds. Put on one zero, their energies agreed within 0.13 meV per atom in nine of ten, but about one magnetic run in fifty ended in another state."}, "notes": ["A learned potential took the relaxation's first steps, and DFT finished it. No distortion of lower symmetry was looked for, except any that an order of spins or orbitals brings, so the crystal may be unstable against one.", "The hull is built from a list of measured and predicted phases of these elements, in the same method. Most of those were relaxed by a learned potential and then loosely by DFT, which in a few left the potential's cell as it was.", "In our tests the cohesive energies of 22 transition metals missed by 0.4 eV per atom on average, and a compound carries its elements' errors in proportion.", "The states at the Fermi level are averaged over about 0.1 eV.", "A label such as Si1 counts that element's sites, in the structure's order.", "Our list of phases has no other structure of this formula, so none was compared.", "r²SCAN can give a metal moments that are too large, or that the real one lacks, and can choose the wrong order.", "r²SCAN's large moments on Mn made several metals' volumes over 5% too large in our tests."], "values": {"formation_energy_eV_per_atom": -0.643, "energy_above_hull_meV_per_atom": 33, "cohesive_energy_eV_per_atom": 4.63, "band_gap_eV": 0.0, "states_at_fermi_level_per_eV_per_atom": 0.54, "unenhanced_sommerfeld_coefficient_mJ_per_K2_per_mol_of_atoms": 1.27, "density_g_per_cm3": 4.6, "volume_Å3_per_atom": 18.06, "magnetic_order": "antiferromagnetic", "kind_of_order_is_decided_in_this_method": true, "net_moment_μB_per_formula_unit": 0.0, "dimensions_of_bonding": 3, "is_polar": true, "nearest_neighbours_Å": {"Mn–Si": 2.52, "Sc–Si": 2.88, "Y–Si": 2.92}, "neighbours": {"Y": "5 Si (4 at 2.92 and 1 at 2.93 Å), 4 Mn at 3.18 Å and 4 Sc at 3.53 Å", "Sc": "5 Si (4 at 2.88 and 1 at 3.08 Å), 4 Mn at 3.05 Å and 4 Y at 3.53 Å", "Mn": "4 Si (2 at 2.52 and 2 at 2.53 Å), 4 Mn at 2.78 Å, 2 Sc at 3.05 Å and 2 Y at 3.18 Å", "Si1": "4 Mn at 2.52 Å, 4 Sc at 2.88 Å and 1 Y at 2.93 Å", "Si2": "4 Mn at 2.53 Å, 4 Y at 2.92 Å and 1 Sc at 3.08 Å"}, "shortest_distances_of_other_pairs_Å": {"Y–Y": 3.93, "Sc–Sc": 3.93, "Si–Si": 3.93}, "lowest_mixture_of_other_formulas": [{"formula": "YMnSi", "space_group": "P4/nmm", "share_of_atoms": 0.5, "formation_energy_eV_per_atom": -0.673, "structure_is_from": "the Materials Project"}, {"formula": "ScMnSi", "space_group": "Pnma", "share_of_atoms": 0.5, "formation_energy_eV_per_atom": -0.679, "structure_is_by_analogy": true}], "energy_above_that_mixture_meV_per_atom": 33}, "structure": {"cell": {"a": 3.932, "c": 7.008}, "sites": [["Y", "1a", 0, 0, 0], ["Sc", "1b", 0.5, 0.5, 0.3105], ["Mn", "2c", 0.5, 0, 0.6439], ["Si", "1a", 0, 0, 0.4182], ["Si", "1b", 0.5, 0.5, 0.8716]], "relaxed_in": "r²SCAN", "before_relaxation": {"source": "a calculated one from the Open Quantum Materials Database", "space_group": "P4mm", "cell": {"a": 3.85, "c": 6.941}, "sites": [["Y", "1a", 0, 0, 0], ["Sc", "1b", 0.5, 0.5, 0.3356], ["Mn", "2c", 0.5, 0, 0.6493], ["Si", "1a", 0, 0, 0.4368], ["Si", "1b", 0.5, 0.5, 0.8606]]}}, "notes_on_the_results": {"notes": ["The formation energy is relative to hcp Y (ferromagnetic in r²SCAN, unlike the real metal; the moments lower that metal by about 40 meV per Y atom), hcp Sc (ferromagnetic in r²SCAN, unlike the real metal; the moments lower that metal by about 40 meV per Sc atom), antiferromagnetic δ-Mn (lower in r²SCAN than its usual form) and diamond Si."]}, "run_times": {"relaxation_and_ground_state": ["The learned potential PET-OMat, first guess at the structure, which DFT may not use (6 atoms): 10 s on 4 vCPUs (AMD EPYC).", "r²SCAN single point, 25 runs: from 11 s (6 atoms, 392 k-points, light settings) to 44 s (12 atoms, 200 k-points, spin-polarised, light settings) on 4 vCPUs (AMD EPYC), summing to 10 min.", "r²SCAN single point, 9 runs (spin-polarised): from 13 s (6 atoms, 968 k-points) to 49 s (24 atoms, 242 k-points) on 16 vCPUs (AMD EPYC), summing to 3.2 min.", "r²SCAN relaxation, 6 runs (spin-polarised): from 14 s (6 atoms, 384 k-points, 6 steps) to 52 s (24 atoms, 98 k-points, 6 steps) on 16 vCPUs (AMD EPYC), summing to 2.5 min.", "r²SCAN single point with band energies (6 atoms, 968 k-points, bands at 359 k-points, spin-polarised): 19 s on 16 vCPUs (AMD EPYC).", "Together these used 2.3 vCPU-hours."]}}